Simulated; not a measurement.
{"formula": "NiPd3Ga", "space_group": "C2/m", "property": "plasma frequency and Fermi velocity", "method": {"name": "r²SCAN", "program": "The DFT code and BoltzTraP2 26.3.1", "known_error": "In our tests on 28 metals, its plasma frequencies missed the measured ones by 13% in the median and were mostly too high, most of all in the magnets Fe and FeSn, at 1.7 and 2.6 times the measured."}, "notes": ["BoltzTraP2 interpolated the bands from 3162 irreducible k-points. The sums over the Fermi surface are at 300 K, without spin–orbit coupling. The plasma frequency is Drude's, unscreened. All electrons are taken to have one mean free path λ, which isn't calculated. Correlations that make electrons heavier are left out.", "These are the figures of the magnetic order that is given, and can change much with that order.", "The remaining notes are on the crystal's structure and ground state.", "r²SCAN can give a metal moments that are too large, or that the real one lacks, and can choose the wrong order."], "caution": "The crystal's structure or ground state is in some doubt; see the notes after the results.", "structure": {"cell": {"a": 14.655, "b": 2.818, "c": 6.932, "beta": 103.69}, "sites": [["Ni", "4i", 0.2157, 0, 0.3594], ["Pd", "4i", 0.1971, 0, 0.8441], ["Pd", "4i", 0.4021, 0, 0.9118], ["Pd", "4i", 0.4036, 0, 0.4928], ["Ga", "4i", 0.0189, 0, 0.7606]], "relaxed_in": "r²SCAN", "starting_structure": "a calculated one from the Alexandria database"}, "values": {"plasma_frequency_eV": 4.97, "rms_fermi_velocity_1e5_m_per_s": 4.9, "resistivity_times_mean_free_path_1e-16_ohm_m2": 11.8, "lowest_plasma_frequency_eV": 4.69, "highest_plasma_frequency_eV": 5.24, "resistivity_times_mean_free_path_along_best_axis_1e-16_ohm_m2": 9.94, "resistivity_times_mean_free_path_along_worst_axis_1e-16_ohm_m2": 14.6, "spin_polarisation_of_current_percent": 44}, "ground_state": {"method": "r²SCAN", "program": "dft", "energy_above_hull_meV_per_atom": 85, "magnetic_order": "ferromagnetic", "kind_of_order_is_decided_in_this_method": false}, "notes_on_the_results": {"notes": ["The plasma frequency is 5.24 eV along b, 4.96 at 2° from the normal to the bc plane and 4.69 at 2° from c, with a root mean square of 4.97.", "The resistivity times λ is 9.94 × 10⁻¹⁶ Ω m² along b, 11.7 at 5° from the normal to the bc plane and 14.6 at 5° from c, with a harmonic mean of 11.8.", "The mean plasma frequency is 4.21 eV for the majority spin and 2.63 eV for the minority spin, which add in squares. In these sums the two spins have 0.17 and 0.38 states per eV and atom, with root-mean-square velocities of 7.57 and 3.11 × 10⁵ m/s. With one relaxation time, the current's spin polarisation is 44%, in favour of the majority spin.", "The remaining notes are on the crystal's structure and ground state.", "The magnetic order is undecided, since the lowest states are too close to rank with confidence."]}, "run_times": {"this_property": ["r²SCAN single point with band energies, 15 runs (10 atoms, 648 k-points, spin-polarised): from 29 s (bands at 451 k-points) to 91 s (bands at 452 k-points) on 16 vCPUs, summing to 16 min.", "BoltzTraP2, band interpolation and Boltzmann transport, 4 runs (10 atoms, 18 bands): from 20 s (1,077 irreducible k-points) to 81 s (3,162 irreducible k-points) on 4 vCPUs (AMD EPYC), summing to 2.5 min.", "Together these used 4.3 vCPU-hours."]}}